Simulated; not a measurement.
{"formula": "C8H10Cl3PTi", "space_group": "P-1", "property": "spin–orbit splittings at the band edges", "method": {"name": "r²SCAN with spin–orbit coupling", "program": "dft", "known_error": "In our tests on 11 semiconductors with no atom heavier than tellurium, r²SCAN's split-off energies were typically 5% under the measured ones (in Carrier and Wei, arXiv:cond-mat/0403409), while its gaps are usually too narrow, and its spin splittings have had only one test against measurement (Sakano et al., arXiv:1205.3005)."}, "notes": ["The bands, and so the gap, were made self-consistent with spin–orbit coupling, with no atom moved.", "The crystal has an inversion, which with time reversal keeps every level twofold, so no band's spins are split.", "Coordinates of k are in the reciprocal axes of the conventional cell.", "The remaining notes are on the crystal's structure and ground state.", "In a crystal of molecules, the gap in r²SCAN+rVV10 was typically 35 to 45% narrower than by G₀W₀ in our tests."], "structure": {"cell": {"a": 6.643, "b": 6.902, "c": 12.78, "alpha": 102.96, "beta": 93.1, "gamma": 108.57}, "sites": [["Ti", "2i", 0.2301, 0.0661, 0.2031], ["C", "2i", 0.0095, 0.7307, 0.2371], ["C", "2i", 0.03, 0.2737, 0.874], ["C", "2i", 0.0777, 0.3363, 0.5836], ["C", "2i", 0.1561, 0.2904, 0.6869], ["C", "2i", 0.1514, 0.8091, 0.4606], ["C", "2i", 0.1512, 0.7417, 0.0731], ["C", "2i", 0.2236, 0.7521, 0.2681], ["C", "2i", 0.3041, 0.761, 0.3816], ["P", "2i", 0.3777, 0.7589, 0.1587], ["H", "2i", 0.0825, 0.5005, 0.6018], ["H", "2i", 0.184, 0.2837, 0.9121], ["H", "2i", 0.1614, 0.9741, 0.4719], ["H", "2i", 0.1863, 0.3206, 0.5236], ["H", "2i", 0.1541, 0.7497, -0.0105], ["H", "2i", 0.1962, 0.1453, 0.6672], ["H", "2i", 0.2006, 0.7906, 0.5396], ["H", "2i", 0.3035, 0.4167, 0.7293], ["H", "2i", 0.3167, 0.6063, 0.3817], ["H", "2i", 0.4663, 0.8757, 0.4066], ["Cl", "2i", 0.0527, 0.8223, 0.7854], ["Cl", "2i", 0.4059, 0.2304, 0.0861], ["Cl", "2i", 0.4362, 0.2493, 0.3607]], "relaxed_in": "r²SCAN+rVV10", "starting_structure": "a measured one from the Crystallography Open Database"}, "values": {"r²SCAN_gap_without_the_coupling_eV": 2.28, "r²SCAN_gap_with_the_coupling_eV": 2.28, "valence_top_at": "near k = (−0.44, 0.06, 0.29)", "conduction_bottom_at": "zone-boundary point k = (0, 0, 0.5)", "valence_spin_splitting_meV": 0, "valence_spin_splitting_coefficient_α_eV_Å": 0, "conduction_spin_splitting_meV": 0, "conduction_spin_splitting_coefficient_α_eV_Å": 0}, "ground_state": {"method": "r²SCAN+rVV10", "program": "dft", "energy_above_hull_meV_per_atom": 96, "magnetic_order": "none"}, "notes_on_the_results": {"notes": ["Without the coupling, neither edge is a threefold level that lies clear of the other bands, so no split-off energy is given."]}, "run_times": {"this_property": ["r²SCAN single point, 2 runs (46 atoms): 5 s (24 k-points) and 16 s (90 k-points) on 16 vCPUs (AMD EPYC).", "r²SCAN single point with band energies, 4 runs (46 atoms, 24 k-points): from 10 s (bands at 15 k-points) to 21 s (bands at 88 k-points) on 16 vCPUs (AMD EPYC), summing to 62 s.", "r²SCAN+SOC single point with band energies (46 atoms, 24 k-points, with a search for the band edges over many further k-points): 28 s on 16 vCPUs (AMD EPYC).", "Together these used 30 vCPU-minutes."]}}